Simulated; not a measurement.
{"formula": "Tl2BrCl", "space_group": "P4/mmm", "property": "Bader charges", "method": {"name": "r²SCAN+rVV10, with Bader's analysis of the density", "program": "our DFT code", "known_error": "In our tests on over 100 crystals, our DFT code's and VASP's mean charges of an element differed by 0.01 e in the median, and by about 0.3 e at most, in perchlorates, where our DFT code's match a calculation with all the electrons."}, "notes": ["A Bader charge is not an oxidation state: in a salt it's usually smaller, and in an alloy it also counts how the atoms share the space.", "Our own script averages the atoms' charges, and gives any maximum of the density on a bond between two like atoms of a non-metal or metalloid to those atoms.", "The values leave out spin–orbit coupling.", "The remaining notes are on the crystal's structure and ground state.", "Without spin–orbit coupling, the gap in r²SCAN+rVV10 of a halide of Tl or Pb is typically about 10% too narrow.", "With spin–orbit coupling a gap in r²SCAN+rVV10 is usually too narrow, so it needn't be nearer the real one than the gap without."], "caution": "The crystal's structure or ground state is in some doubt; see the notes after the results.", "structure": {"cell": {"a": 4.59, "c": 6.493}, "sites": [["Tl", "1a", 0, 0, 0], ["Tl", "1d", 0.5, 0.5, 0.5], ["Br", "1b", 0, 0, 0.5], ["Cl", "1c", 0.5, 0.5, 0]], "relaxed_in": "r²SCAN+rVV10", "starting_structure": "a calculated one from the Open Quantum Materials Database"}, "values": {"mean_charges_e": {"Tl": 0.7, "Br": -0.66, "Cl": -0.74}, "mean_basin_volumes_Å3": {"Tl": 32.6, "Br": 37.4, "Cl": 34.1}}, "ground_state": {"method": "r²SCAN+rVV10", "program": "our DFT code", "energy_above_hull_meV_per_atom": 45, "magnetic_order": "none"}, "repeats": [{"of": "Bader's analysis", "report": ["The program critic2 divided VASP's r²SCAN+rVV10 density of our DFT code's structure among the atoms by Bader's method.", "Bader charges, in e, as each element's mean: Tl +0.70, Br −0.66 and Cl −0.74."]}], "notes_on_the_results": {"notes": ["The remaining notes are on the crystal's structure and ground state.", "Another structure of this formula, one from Alexandria in space group R-3m, lies 8 meV per atom below the crystal."]}, "run_times": {"this_property": ["Our DFT code, r²SCAN+rVV10 single point with Bader charges (4 atoms, 256 k-points): 4 s on 4 vCPUs (AMD EPYC)."]}}